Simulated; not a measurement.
{"formula": "VNi6Ir", "space_group": "Amm2", "property": "relaxed structure and formation energy", "method": {"name": "r²SCAN", "program": "dft", "known_error": "On magnetic metals in our tests, it missed measured formation enthalpies by 0.08 eV per atom and volumes by 2% on average. Its competing phases and elements may have used any of our builds. Put on one zero, their energies agreed within 0.13 meV per atom in nine of ten, but about one magnetic run in fifty ended in another state."}, "notes": ["A learned potential took the relaxation's first steps, and DFT finished it. No distortion of lower symmetry was looked for, except any that an order of spins or orbitals brings, so the crystal may be unstable against one.", "The values with spin–orbit coupling rest on a further run, with no atom moved and the spins started along c. All the others leave it out.", "The hull is built from a list of measured and predicted phases of these elements, in the same method. Most of those were relaxed by a learned potential and then loosely by DFT, which in a few left the potential's cell as it was.", "In our tests the cohesive energies of 22 transition metals missed by 0.4 eV per atom on average, and a compound carries its elements' errors in proportion.", "The states at the Fermi level are averaged over about 0.1 eV.", "A label such as Ni1 counts that element's sites, in the structure's order.", "The formation energy is relative to bcc V, ferromagnetic fcc Ni and fcc Ir.", "Our list of phases has no other structure of this formula, so none was compared.", "r²SCAN can give a metal moments that are too large, or that the real one lacks, and can choose the wrong order."], "structure": {"cell": {"a": 3.509, "b": 7.246, "c": 7.106}, "sites": [["V", "2a", 0, 0, 0], ["Ni", "2a", 0, 0, 0.493], ["Ni", "2b", 0.5, 0, 0.25], ["Ni", "4d", 0, 0.2426, 0.2475], ["Ni", "4e", 0.5, 0.2461, 0.5022], ["Ir", "2b", 0.5, 0, 0.7562]], "relaxed_in": "r²SCAN", "before_relaxation": {"source": "a calculated one from the Alexandria database", "space_group": "Amm2", "cell": {"a": 3.539, "b": 7.278, "c": 7.206}, "sites": [["V", "2a", 0, 0, 0], ["Ni", "2a", 0, 0, 0.4918], ["Ni", "2b", 0.5, 0, 0.2482], ["Ni", "4d", 0, 0.2441, 0.2457], ["Ni", "4e", 0.5, 0.2476, 0.5006], ["Ir", "2b", 0.5, 0, 0.7523]]}}, "values": {"formation_energy_eV_per_atom": -0.13, "energy_above_hull_meV_per_atom": 37, "cohesive_energy_eV_per_atom": 5.09, "band_gap_eV": 0.0, "states_at_fermi_level_per_eV_per_atom": 0.94, "unenhanced_sommerfeld_coefficient_mJ_per_K2_per_mol_of_atoms": 2.2, "density_g_per_cm3": 10.94, "volume_Å3_per_atom": 11.29, "magnetic_order": "ferrimagnetic", "kind_of_order_is_decided_in_this_method": true, "net_moment_μB_per_formula_unit": 3.02, "formation_energy_with_spin_orbit_eV_per_atom": -0.131, "band_gap_with_spin_orbit_eV": 0.0, "states_at_fermi_level_with_spin_orbit_per_eV_per_atom": 0.97, "dimensions_of_bonding": 3, "is_polar": true, "nearest_neighbours_Å": {"Ni–Ni": 2.46, "V–Ir": 2.47}, "neighbours": {"V": "2 Ir at 2.47 Å and 10 Ni at 2.49 to 2.59 Å [cuboctahedron]", "Ni1": "10 Ni at 2.46 to 2.60 Å and 2 Ir at 2.56 Å [cuboctahedron]", "Ni2": "10 Ni at 2.46 to 2.55 Å and 2 V at 2.50 Å [cuboctahedron]", "Ni3": "8 Ni at 2.47 to 2.60 Å, 2 V at 2.49 and 2.59 Å and 2 Ir at 2.56 Å [cuboctahedron]", "Ni4": "8 Ni at 2.47 to 2.55 Å, 2 Ir at 2.54 Å and 2 V at 2.54 Å [cuboctahedron]", "Ir": "2 V at 2.47 Å and 10 Ni (4 at 2.54 and 6 at 2.56 Å) [cuboctahedron]"}, "shortest_distances_of_other_pairs_Å": {"V–V": 3.51, "Ir–Ir": 3.51}, "lowest_mixture_of_other_formulas": [{"formula": "Ni", "share_of_atoms": 0.5}, {"formula": "VNi3", "space_group": "I4/mmm", "share_of_atoms": 0.333, "formation_energy_eV_per_atom": -0.223, "structure_is_from": "the Materials Project"}, {"formula": "VIr3", "space_group": "P6_3/mmc", "share_of_atoms": 0.167, "formation_energy_eV_per_atom": -0.554, "structure_is_from": "the Materials Project"}], "energy_above_that_mixture_meV_per_atom": 37}, "notes_on_the_results": {"notes": ["The VIr₃ in the mixture lies 19 meV per atom below a measured form, which is in space group Pm-3m (COD 1538096)."]}, "run_times": {"relaxation_and_ground_state": ["The learned potential PET-OMat, first guess at the structure, which DFT may not use (8 atoms): 11 s on 4 vCPUs (AMD EPYC).", "r²SCAN single point, 2 runs (8 atoms, spin-polarised): 55 s (120 k-points) and 2.2 min (350 k-points, light settings) on 4 vCPUs (AMD EPYC).", "r²SCAN single point (8 atoms, 350 k-points, spin-polarised, light settings): 2.5 min on 16 vCPUs (AMD EPYC).", "r²SCAN relaxation, 2 runs (spin-polarised, 6 steps): 20 s (8 atoms, 448 k-points) and 68 s (16 atoms, 6×6×6 k-mesh) on 16 vCPUs (AMD EPYC).", "r²SCAN single point, 31 runs (8 atoms, light settings): from 12 s (350 k-points) to 48 s (350 k-points, spin-polarised) on 4 vCPUs (AMD EPYC), summing to 15 min.", "r²SCAN single point, 22 runs (spin-polarised): from 16 s (16 atoms, 180 k-points, light settings) to 55 s (16 atoms, 500 k-points) on 16 vCPUs (AMD EPYC), summing to 7.7 min.", "r²SCAN single point with band energies (8 atoms, 1,008 k-points, bands at 386 k-points, spin-polarised): 47 s on 16 vCPUs (AMD EPYC).", "r²SCAN single point with density of states (8 atoms, 216 k-points, 1,728-point k-mesh for the density of states, spin-polarised): 21 s on 16 vCPUs (AMD EPYC).", "r²SCAN+SOC single point with density of states (8 atoms, 216 k-points, 1,728-point k-mesh for the density of states): 54 s on 16 vCPUs (AMD EPYC).", "Together these used 4.9 vCPU-hours."]}}